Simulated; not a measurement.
{"formula": "InSbSe", "space_group": "Pm", "property": "point defect", "of": {"defect": "S on Se's site", "site": ["Se", "1a", 0.5966, 0, 0.864]}, "method": {"name": "HSE06 supercell at one k-point, with the atoms held where r²SCAN+rVV10 left them after a search in PBEsol, and corrected for its size", "program": "VASP 6.6.1, with our DFT code for the band gap and the permittivities, and pydefect 0.10.1 for the correction", "known_error": "This sort of defect wasn't checked systematically, but donors' levels deeper than 0.1 eV were 0.3 eV from measured ones on average, and anion vacancies' 0.5 eV."}, "notes": ["Charges from +2 to −2 were calculated, in a supercell of 48 atoms whose images lie 11.8 Å apart. There, at one mean-value k-point, away from Γ, VASP relaxed 18 defect structures with PBEsol, and then, with r²SCAN+rVV10, the best at each charge that the defect held. A relaxation stops, often at its first step in the second functional, once it is predicted to gain under 4 meV more in the first or 8 meV in the second, and that gain is counted. One that runs out of steps may have up to 50 meV left. The size correction (after Kumagai and Oba) uses a static permittivity of 8.3 to 11.6 by axis. Of two sites it is on the one that is lowest at a charge of 0, by 0.03 eV in PBEsol. Its other charges were started only there, and on another site its levels may differ.", "An electron that might trap itself beside it wasn't sought. Only the nearest neighbours are listed, so longer bonds may be left out.", "The remaining notes are on the crystal's structure and ground state.", "Without spin–orbit coupling, a narrow gap in r²SCAN+rVV10 of a compound of Sb, Te, Hg or Tl can be too wide as well as too narrow."], "structure": {"cell": {"a": 6.799, "b": 4.072, "c": 7.56, "beta": 106.9}, "sites": [["In", "1a", 0, 0, 0], ["In", "1b", 0.4662, 0.5, 0.0224], ["Sb", "1a", 0.2002, 0, 0.3854], ["Sb", "1b", 0.4986, 0.5, 0.401], ["Se", "1a", 0.5966, 0, 0.864], ["Se", "1b", 0.0806, 0.5, 0.8069]], "relaxed_in": "r²SCAN+rVV10", "starting_structure": "a calculated one from the Alexandria database"}, "values": {"host_band_gap_eV": 1.36, "stable_charges": [0], "transition_levels": []}, "ground_state": {"method": "r²SCAN+rVV10", "program": "our DFT code", "energy_above_hull_meV_per_atom": 29, "magnetic_order": "none"}, "notes_on_the_results": {"notes": ["VASP then ran HSE06 on one of the defect's structures and on the perfect cell, with the atoms held. Those are the states that were stable in r²SCAN or might become so, and the hybrid hasn't tested any other charge. The valence-band top is the perfect cell's highest level, moved by r²SCAN's step from its k-point to the true top, and the gap of 1.4 eV is HSE06's by our DFT code. These values leave out spin–orbit coupling, which narrows the ground state's gap by 0.03 eV.", "The defect is neutral at every Fermi level, with no level found in the gap. No positive state was found to be stable in the gap. No negative state was found to be stable in the gap.", "Counting from the valence-band top, the study from r²SCAN+rVV10's energies, in the same gap, has no level in the gap.", "At a charge of 0, it has 3 In at 2.54 Å, where Se had 3 In at 2.64 Å."]}, "run_times": {"this_property": ["Our DFT code, r²SCAN single point, 2 runs (6 atoms): 9 s (50 k-points) and 12 s (200 k-points) on 4 vCPUs (AMD EPYC).", "Our DFT code, r²SCAN single point with band energies, 3 runs (6 atoms): from 7 s (96 k-points, bands at 4 k-points) to 22 s (50 k-points, bands at 103 k-points) on 4 vCPUs (AMD EPYC), summing to 37 s.", "Our DFT code, HSE06 single point with band energies (6 atoms, 80 k-points, bands at 5 k-points): 2.5 min on 16 vCPUs (Intel Xeon).", "Our DFT code, r²SCAN DFPT Γ-point phonons, permittivity and Born charges with their ground state (6 atoms, 120 k-points, further k-points of its own for the field's response): 2.1 min on 16 vCPUs (AMD EPYC).", "pydefect, finite-size charge corrections, 14 runs: 2 to 3 s each on 4 vCPUs (Intel Xeon), summing to 30 s.", "Its runs, timed or not, include those on the perfect crystal, and the semilocal search for the defect's structures."]}}